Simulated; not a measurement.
{"material": "amorphous Ti₀.₈Be₀.₂O₁.₁N₀.₄₇ on GaN", "family": "amorphous insulators on GaN and silicon carbide", "design": {"channel": "GaN", "host": "Ti", "guest": "Be", "share": 0.2, "nitrogen": 0.3}, "what": "one cell of amorphous Ti₀.₈Be₀.₂O₁.₁N₀.₄₇", "formula": "Be9Ti35N20O49", "method": "Quenched from the melt with the learned potential PET-MAD, which also gave the vibrations, and relaxed with its cell in r²SCAN (our DFT code). The gap with vibrations is from one snapshot, so its difference from the gap at rest is noisy. A gap is at Γ. It passes over one filled level for every 20 anions, and up to as many empty ones that are spread over fewer than ten atoms. The optical permittivity is from r²SCAN in VASP.", "check_against_measurements": {"summary": "Barriers for holes were compared with 18 photoemission values from three groups, mostly of simple oxides on GaN. A change of insulator within one group's values was 0.63 eV off, against 1.03 eV for predicting no change, but among the metal oxides alone it was hardly better than predicting no change. Barriers for electrons failed the same check (1.6 eV off, no better than no change), and oxynitrides, the interface's own dipole and the other properties are unchecked.", "properties": {"barrier for holes": {"bar": "missed, with an error in a change of 0.63 eV, where 0.5 was allowed and predicting no change gives 1.03", "least_change_taken_as_resolved": "0.65 eV"}}, "failed": {"barrier for electrons": "an error in a change of 1.63 eV, against a bar of 0.50 and 1.60 for predicting no change"}}, "known_limit": "Against 12 measured cases on GaN and SiC, ten of this method's conduction edges were within about 0.8 eV, as often high as low. MgO's was about 3 eV too low, and that of an oxide of Al and Ti 1.5 eV too high. So a change in the barrier for electrons between insulators was no better than predicting none.", "caveats": ["By our own rule, a cell is partly crystallised if its cations' strongest Bragg peak is over half a perfect crystal's. Glassy ones have 0.15 to 0.4 of it, and some lie between.", "The hybrid's gaps of these glasses can miss those of real films by about 2 eV either way. Silica's is 9.9 eV against a measured 8.9 (Afanas'ev and Stesmans, 2000), and MgO's barriers on GaN are 2.3 eV for holes and 0.1 for electrons, against a measured 1.2 and 2.8 (Supardan and colleagues, 2019)."], "quench_ps": 15.0, "partly_crystallised": false, "gap_ev": {"r2scan": 2.376, "hse06": 3.335, "dielectric_dependent_pbe0": 3.418, "dielectric_dependent_pbe0_with_vibrations": 3.289}, "cations": {"Be": {"anions_around": 3.556, "median_bond_angstrom": 1.635}, "Ti": {"anions_around": 5.629, "median_bond_angstrom": 1.977}}, "largest_force_left_ev_angstrom": 0.071, "structure_from_learned_potential": {"lattice_angstrom": [[10.877, 0.0, 0.0], [0.0, 10.877, 0.0], [0.0, 0.0, 10.877]], "sites_fractional": [["O", 0.9362, 0.9723, 0.1965], ["O", 0.1664, 0.1335, 0.8967], ["O", 0.3796, 0.72, 0.7265], ["N", 0.5232, 0.9803, 0.6318], ["Ti", 0.9171, 0.973, 0.8014], ["Ti", 0.7918, 0.7899, 0.5831], ["Be", 0.6749, 0.9257, 0.0691], ["Ti", 0.822, 0.3336, 0.6254], ["N", 0.8164, 0.7015, 0.2378], ["O", 0.3452, 0.9481, 0.8196], ["N", 0.2062, 0.3995, 0.3057], ["Ti", 0.2957, 0.2397, 0.8424], ["Ti", 0.7865, 0.852, 0.3123], ["N", 0.0784, 0.7667, 0.1759], ["O", 0.1591, 0.3721, 0.8672], ["Ti", 0.6784, 0.1305, 0.3037], ["Be", 0.3125, 0.7614, 0.3958], ["O", 0.0595, 0.0627, 0.4946], ["O", 0.5601, 0.5124, 0.7855], ["Be", 0.1831, 0.9913, 0.4358], ["O", 0.0359, 0.2477, 0.3095], ["Ti", 0.9304, 0.1437, 0.2046], ["O", 0.3404, 0.5517, 0.133], ["Ti", 0.2861, 0.4533, 0.4842], ["O", 0.4854, 0.0402, 0.3426], ["N", 0.2742, 0.0084, 0.5632], ["Ti", 0.0036, 0.4092, 0.3701], ["O", 0.2223, 0.0525, 0.3017], ["O", 0.3427, 0.7907, 0.2377], ["O", 0.6825, 0.0522, 0.4694], ["O", 0.0145, 0.9338, 0.9539], ["N", 0.9068, 0.3837, 0.9811], ["O", 0.9022, 0.1291, 0.8854], ["Ti", 0.0431, 0.727, 0.7296], ["O", 0.5482, 0.6475, 0.2939], ["N", 0.0432, 0.5912, 0.3397], ["N", 0.3881, 0.3139, 0.4791], ["O", 0.2345, 0.9445, 0.0539], ["O", 0.8499, 0.1187, 0.3612], ["Ti", 0.72, 0.556, 0.2745], ["Ti", 0.5577, 0.3695, 0.4891], ["Ti", 0.4936, 0.0418, 0.873], ["O", 0.4613, 0.5278, 0.5591], ["Ti", 0.9497, 0.8479, 0.0767], ["O", 0.6155, 0.2734, 0.3579], ["O", 0.6506, 0.36, 0.9456], ["O", 0.0337, 0.5669, 0.7808], ["O", 0.6604, 0.51, 0.433], ["Ti", 0.19, 0.2465, 0.213], ["O", 0.6857, 0.9589, 0.2155], ["Ti", 0.0383, 0.7361, 0.4512], ["Ti", 0.6143, 0.5441, 0.9573], ["Ti", 0.2343, 0.4757, 0.993], ["O", 0.3629, 0.1971, 0.208], ["N", 0.8657, 0.4578, 0.2319], ["O", 0.1094, 0.4171, 0.5173], ["O", 0.8803, 0.3732, 0.4782], ["Ti", 0.3389, 0.1741, 0.5872], ["Be", 0.3858, 0.2355, 0.077], ["O", 0.6419, 0.1269, 0.8137], ["Ti", 0.4488, 0.6754, 0.1651], ["Ti", 0.8928, 0.4885, 0.8389], ["O", 0.2605, 0.4837, 0.6605], ["Be", 0.821, 0.7361, 0.9231], ["O", 0.1634, 0.7854, 0.8396], ["N", 0.4403, 0.1851, 0.9521], ["O", 0.8339, 0.159, 0.6246], ["Ti", 0.0056, 0.2475, 0.9165], ["O", 0.5616, 0.9578, 0.9926], ["N", 0.9538, 0.3354, 0.7486], ["N", 0.057, 0.9801, 0.724], ["Ti", 0.1957, 0.88, 0.2066], ["Ti", 0.5463, 0.3, 0.8183], ["O", 0.1376, 0.7315, 0.5895], ["O", 0.7824, 0.4825, 0.7001], ["Be", 0.1361, 0.0674, 0.6264], ["O", 0.9302, 0.6788, 0.013], ["N", 0.674, 0.8025, 0.4399], ["O", 0.653, 0.4919, 0.1293], ["O", 0.1106, 0.5222, 0.0944], ["Ti", 0.5473, 0.9356, 0.4599], ["Be", 0.6837, 0.5811, 0.738], ["Ti", 0.2025, 0.558, 0.2546], ["Be", 0.2873, 0.7224, 0.8353], ["Ti", 0.1136, 0.377, 0.6888], ["Ti", 0.5567, 0.667, 0.4848], ["N", 0.1926, 0.2225, 0.6685], ["N", 0.425, 0.188, 0.7296], ["N", 0.7474, 0.6079, 0.8865], ["Ti", 0.1819, 0.9623, 0.8949], ["Ti", 0.6601, 0.1088, 0.6457], ["O", 0.2715, 0.3231, 0.0622], ["N", 0.9059, 0.8675, 0.4447], ["Ti", 0.9582, 0.6052, 0.1696], ["N", 0.4315, 0.7967, 0.4888], ["N", 0.6318, 0.2909, 0.6296], ["O", 0.5291, 0.6809, 0.0215], ["O", 0.8904, 0.7886, 0.7938], ["Be", 0.3645, 0.086, 0.2897], ["Ti", 0.776, 0.3608, 0.0902], ["O", 0.3027, 0.5949, 0.8915], ["O", 0.9206, 0.6806, 0.5787], ["O", 0.7843, 0.8564, 0.0068], ["Ti", 0.8968, 0.0391, 0.5082], ["O", 0.3938, 0.392, 0.8485], ["O", 0.0583, 0.2023, 0.0958], ["Ti", 0.3761, 0.8902, 0.6435], ["Ti", 0.396, 0.548, 0.7368], ["O", 0.1792, 0.8436, 0.3943], ["O", 0.2945, 0.6103, 0.3933], ["O", 0.7962, 0.9486, 0.655], ["O", 0.6577, 0.6831, 0.6351], ["N", 0.7736, 0.2016, 0.159]]}, "structure_after_r2scan": {"lattice_angstrom": [[11.006, 0.038, 0.004], [0.038, 10.744, -0.191], [0.004, -0.191, 10.816]], "sites_fractional": [["O", 0.9363, 0.9698, 0.1974], ["O", 0.1649, 0.1373, 0.8944], ["O", 0.381, 0.7211, 0.7265], ["N", 0.5209, 0.986, 0.6277], ["Ti", 0.9151, 0.974, 0.8032], ["Ti", 0.7898, 0.789, 0.5844], ["Be", 0.6756, 0.9243, 0.07], ["Ti", 0.8232, 0.3361, 0.6277], ["N", 0.8219, 0.7001, 0.2329], ["O", 0.3454, 0.9498, 0.821], ["N", 0.2069, 0.3947, 0.3068], ["Ti", 0.2927, 0.246, 0.8503], ["Ti", 0.7872, 0.8501, 0.3133], ["N", 0.0777, 0.7638, 0.1671], ["O", 0.1585, 0.3775, 0.8675], ["Ti", 0.6876, 0.1299, 0.3014], ["Be", 0.3114, 0.7609, 0.3941], ["O", 0.061, 0.0625, 0.4936], ["O", 0.5612, 0.5047, 0.7823], ["Be", 0.1824, 0.9906, 0.4346], ["O", 0.0391, 0.2457, 0.3126], ["Ti", 0.9342, 0.1426, 0.204], ["O", 0.3464, 0.5399, 0.1363], ["Ti", 0.2912, 0.4568, 0.4893], ["O", 0.4727, 0.0311, 0.3453], ["N", 0.2712, 0.007, 0.5649], ["Ti", 0.0094, 0.4102, 0.3761], ["O", 0.2188, 0.0508, 0.3009], ["O", 0.3398, 0.7867, 0.2366], ["O", 0.6828, 0.0482, 0.4654], ["O", 0.0143, 0.9356, 0.9543], ["N", 0.9083, 0.3961, 0.9852], ["O", 0.8993, 0.1348, 0.8868], ["Ti", 0.0426, 0.7313, 0.7241], ["O", 0.5497, 0.6461, 0.2947], ["N", 0.045, 0.5887, 0.3329], ["N", 0.3867, 0.3118, 0.4788], ["O", 0.2337, 0.9466, 0.0549], ["O", 0.8521, 0.1219, 0.3632], ["Ti", 0.7262, 0.5565, 0.278], ["Ti", 0.5555, 0.3663, 0.4894], ["Ti", 0.4949, 0.0395, 0.8749], ["O", 0.4596, 0.5278, 0.5585], ["Ti", 0.9516, 0.8437, 0.0738], ["O", 0.6114, 0.2699, 0.3541], ["O", 0.6521, 0.3569, 0.9463], ["O", 0.0357, 0.5705, 0.7747], ["O", 0.6576, 0.5074, 0.4338], ["Ti", 0.1884, 0.2423, 0.2109], ["O", 0.684, 0.9579, 0.2172], ["Ti", 0.0359, 0.7353, 0.4476], ["Ti", 0.6154, 0.5411, 0.959], ["Ti", 0.2469, 0.4773, 0.9918], ["O", 0.3599, 0.1933, 0.2086], ["N", 0.8666, 0.4565, 0.2357], ["O", 0.1131, 0.4326, 0.5212], ["O", 0.8857, 0.3731, 0.4828], ["Ti", 0.3316, 0.1782, 0.5878], ["Be", 0.3835, 0.2349, 0.0804], ["O", 0.6335, 0.1279, 0.8107], ["Ti", 0.4496, 0.6701, 0.1686], ["Ti", 0.8955, 0.5033, 0.8451], ["O", 0.2688, 0.4752, 0.6683], ["Be", 0.8185, 0.7382, 0.9193], ["O", 0.1641, 0.7906, 0.8333], ["N", 0.4409, 0.1857, 0.9535], ["O", 0.8361, 0.1597, 0.6261], ["Ti", 0.0043, 0.2537, 0.9139], ["O", 0.5652, 0.9568, 0.9913], ["N", 0.9548, 0.34, 0.7527], ["N", 0.0502, 0.9785, 0.7205], ["Ti", 0.194, 0.8763, 0.205], ["Ti", 0.5438, 0.2983, 0.8188], ["O", 0.1363, 0.7289, 0.5843], ["O", 0.7872, 0.4888, 0.7024], ["Be", 0.1336, 0.0664, 0.6269], ["O", 0.9307, 0.6702, 0.0013], ["N", 0.6763, 0.7963, 0.4397], ["O", 0.6599, 0.4932, 0.1299], ["O", 0.118, 0.5213, 0.0928], ["Ti", 0.5455, 0.9334, 0.4552], ["Be", 0.6812, 0.5802, 0.7382], ["Ti", 0.2049, 0.5512, 0.2551], ["Be", 0.2887, 0.7317, 0.8344], ["Ti", 0.111, 0.3823, 0.6891], ["Ti", 0.5598, 0.6637, 0.4875], ["N", 0.1844, 0.2233, 0.6654], ["N", 0.4167, 0.2027, 0.7306], ["N", 0.7409, 0.6119, 0.8877], ["Ti", 0.1809, 0.9648, 0.8976], ["Ti", 0.6638, 0.1051, 0.6419], ["O", 0.2675, 0.3146, 0.058], ["N", 0.9056, 0.8683, 0.4441], ["Ti", 0.9604, 0.5939, 0.159], ["N", 0.4318, 0.7951, 0.4877], ["N", 0.6339, 0.2883, 0.6272], ["O", 0.5261, 0.6767, 0.0228], ["O", 0.8862, 0.7873, 0.7909], ["Be", 0.3593, 0.0824, 0.289], ["Ti", 0.7773, 0.3589, 0.0875], ["O", 0.3004, 0.607, 0.8961], ["O", 0.9207, 0.681, 0.5728], ["O", 0.7854, 0.8555, 0.0084], ["Ti", 0.901, 0.0413, 0.507], ["O", 0.3933, 0.4023, 0.8727], ["O", 0.0541, 0.204, 0.0945], ["Ti", 0.3766, 0.8923, 0.6412], ["Ti", 0.3973, 0.5492, 0.7457], ["O", 0.1773, 0.8416, 0.3913], ["O", 0.2944, 0.6094, 0.3936], ["O", 0.7906, 0.9502, 0.658], ["O", 0.6566, 0.6844, 0.6384], ["N", 0.7791, 0.1991, 0.1583]]}, "run_times": ["r²SCAN and HSE06 on the channel's crystal in our DFT code (4 atoms): 11 s on 16 vCPUs (Intel Xeon).", "melt, quench and vibrations of the glass with PET-MAD, 6 runs (113 atoms): 1,085 to 2,674 s each on 4 vCPUs (AMD EPYC, Intel Xeon).", "r²SCAN relaxation of the glass in our DFT code, 6 runs (113 atoms): 223 to 890 s each on 16 vCPUs (AMD EPYC, Intel Xeon).", "levels of the glass in our DFT code, once with HSE06 and twice with dielectric-dependent PBE0, 6 runs (113 atoms): 370 to 786 s each on 16 vCPUs (AMD EPYC, Intel Xeon).", "melt and quench of the insulator on the channel with PET-MAD, 10 runs (294 atoms): 917 to 1,589 s each on 16 vCPUs (AMD EPYC, Intel Xeon).", "r²SCAN relaxation of the stack in our DFT code, 10 runs (384 atoms): 327 to 1,769 s each on 16 vCPUs (Intel Xeon)."]}